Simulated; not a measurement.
{"formula": "Sc2Cu2Zn", "space_group": "Immm", "property": "magnetic ground state among collinear orders", "method": {"name": "r²SCAN", "program": "dft", "known_error": "On metals with no moment on V to Ni or in an f shell in our tests, it told rightly whether a magnet has a net moment or is an antiferromagnet in 4 of 7, gave moments to 7 of 18 that have no magnetic order, and made weak magnets' moments several times too large. Its competing phases and elements may have used any of our builds. Put on one zero, their energies agreed within 0.13 meV per atom in nine of ten, but about one magnetic run in fifty ended in another state."}, "notes": ["The moments are spins alone, and a site's is that within a sphere whose radius is about 0.4 of its atom's shortest bond.", "The polarisation is averaged over about 0.1 eV."], "caution": "Some of these results are doubtful; see the notes after them.", "structure": {"cell": {"a": 4.128, "b": 5.254, "c": 7.689}, "sites": [["Sc", "4i", 0, 0, 0.2962], ["Cu", "4g", 0, 0.2736, 0], ["Zn", "2b", 0, 0.5, 0.5]], "relaxed_in": "r²SCAN", "starting_structure": "a calculated one from the Alexandria database"}, "values": {"magnetic_order": "ferromagnetic", "kind_of_order_is_decided_in_this_method": false, "net_moment_μB_per_formula_unit": 0.18, "magnetisation_T": 0.026, "site_moments_μB": {"Sc": 0.05}, "spin_polarisation_at_fermi_level_percent": 17, "list_of_orders": [{"order": "parallel spins", "energy_meV_per_magnetic_atom": -0.8}, {"order": "no moments", "energy_meV_per_magnetic_atom": 0}]}, "ground_state": {"method": "r²SCAN", "program": "dft", "energy_above_hull_meV_per_atom": 25}, "notes_on_the_results": {"notes": ["By their coarse meshes of k-points, the list's energies can be several meV off.", "The magnetic order is undecided, since the lowest states are too close to rank with confidence. The values are for one of them. DFT often gives a metal weak moments that the real one lacks, so this one's may not be real.", "This is the lowest state found from seven collinear starts. The list's distances and energies, per Sc, are from rougher runs with fewer k-points, on the structure relaxed from parallel spins. With the full k-points, and relaxed only where that promised a gain, the best other state lies 0.3 meV per Sc higher."]}}